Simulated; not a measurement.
{"formula": "Pd2BiSb", "space_group": "P-6m2", "property": "optical response and colour of a metal", "method": {"name": "r²SCAN", "program": "dft", "known_error": "In our tests on 21 metals, its reflectance near 633 nm missed the measured one by 4 percentage points in the median, but by 19 to 28 in copper, TiN and AuAl₂, and in an earlier test by 38 in VN."}, "notes": ["The spectrum is that of independent particles, without local fields or spin–orbit coupling. The free electrons' damping isn't calculated, but taken as 0.1 eV. The transitions between bands are smeared by 0.1 eV, and their lifetimes, which would smooth peaks and dips, are left out.", "A reflectance is a flat surface's at normal incidence, and the colour is that of its mirror reflection in daylight. They and ε are means over polarisations. The film is free-standing and has that mean ε, and the sunlight is AM1.5G. The sphere is far smaller than the wavelength, and a value for a range is a mean over photon energy.", "The lowest plasmon is taken as the first energy at which ε₁ rises through zero with an ε₂ under 2, or under 5 if that zero is sharp. The strongest peak of energy loss can lie far higher. Over 8 eV ε₁ often grazes zero, so the plasmon can be many eV wide, and another zero could have counted. Its energy hasn't been tested against measurement."], "caution": "The crystal's structure or ground state is in some doubt; see the notes after the results.", "structure": {"cell": {"a": 4.18, "c": 5.723}, "sites": [["Pd", "2g", 0, 0, 0.257], ["Bi", "1c", "1/3", "2/3", 0], ["Sb", "1f", "2/3", "1/3", 0.5]], "relaxed_in": "r²SCAN", "starting_structure": "a calculated one from the Alexandria database"}, "values": {"unscreened_plasma_energy_of_free_electrons_eV": 6.91, "least_unscreened_plasma_energy_over_polarisations_eV": 6.6, "polarisation_of_plasmon_and_onset": "none, as they are those of the mean ε", "lowest_plasmon_eV": 14.09, "interband_onset_eV": null, "reflectance_percent": {"450 nm": 58, "550 nm": 67, "633 nm": 73, "650 nm": 74}, "permittivity_at_633_nm": {"ε1": -15, "ε2": 14}, "interband_ε2": {"0.5 eV": 48, "0.75 eV": 55, "1 eV": 43, "1.25 eV": 34, "1.5 eV": 25, "2 eV": 13, "3 eV": 8.8, "5 eV": 5.4}, "plasmonic_quality_−ε1/ε2_at_633_nm": 1.1, "colour_CIELAB": {"L*": 86, "a*": 0, "b*": 8, "C*": 8}, "sunlight_absorbed_by_an_opaque_piece_percent": 27, "daylight_through_a_10_nm_film_percent": 29, "width_of_hyperbolic_range_eV": 0.0, "absorption_of_a_small_sphere_in_water_um2_per_um3": {"400 to 700 nm": 21, "700 to 1350 nm": 2.9}, "mean_interband_ε2_from_800_to_2500_nm": 42}, "ground_state": {"method": "r²SCAN", "program": "dft", "energy_above_hull_meV_per_atom": 12, "magnetic_order": "none"}, "notes_on_the_results": {"notes": ["The free electrons' plasma energy is 6.91 eV (7.1 across c and 6.6 along c). With the transitions between bands, the lowest plasmon lies at 14.09 eV, where the mean ε₁ rises through zero and ε₂, with the free electrons' part, is 1.3.", "Up to 8 eV, the mean ε₂ of the transitions between bands has a local peak of 56 at 0.7 eV. It is already over 1 at 0.3 eV, the lowest energy that is looked at, so no onset is given. A clear window, in which it stays under 1 just above the plasmon, is looked for only where the plasmon lies under 5 eV.", "At 633 nm, depending on the polarisation, it reflects 75% across c and 69% along c, a contrast of 6 points.", "The absorption of a small sphere of it in water has no strong, clear peak between 0.5 and 5 eV, but rises to 83 μm² per μm³ by 5 eV. The sphere's plasmon needs ε₁ near −3.5 and a small ε₂.", "The remaining notes are on the crystal's structure and ground state.", "The crystal's relaxation moved far from the starting structure.", "The crystal's relaxation began in space group Pmn2_1 with 8 atoms in the primitive cell, and ended within 0.03 Å of the higher symmetry of space group P-6m2.", "The crystal lies 12 meV per atom above another structure of this formula, one from Alexandria in space group Pbcm."]}, "run_times": {"this_property": ["r²SCAN single point with independent-particle optics (4 atoms, 968 k-points, 70 bands, k·p interpolation between the k-points): 89 s on 4 vCPUs (Intel Xeon)."]}}